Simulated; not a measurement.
{"formula": "Ca2B6O11", "space_group": "P2_1/c", "property": "refractive index and optical absorption", "method": {"name": "r²SCAN by independent particles, moved to HSE06's gap, without excitons, local fields, phonons or spin–orbit coupling", "program": "dft", "known_error": "In our tests on 54 crystals with direct gaps over 1.2 eV, it missed the refractive index measured below the gap by 3% on average, while Abbe numbers were about a quarter too high, and absorption near the edge was often only half the measured."}, "notes": ["The onsets share the error of HSE06's gap. In our tests on 19 crystals other than halides to which it gave over 6 eV, HSE06 missed the measured gap, mostly an edge of absorption, by 0.65 eV on average, and was usually too narrow.", "The remaining notes are on the crystal's structure and ground state.", "The gap in r²SCAN is typically 20 to 30% too narrow, by our tests."], "values": {"refractive_index_at_long_wavelengths": 1.63, "electronic_permittivity": 2.67, "refractive_index_at_589_nm": 1.65, "refractive_index_at_589_nm_by_polarisation": {"at 28° from c": 1.61, "at 50° from a": 1.66, "along b": 1.67}, "birefringence_at_long_wavelengths": 0.053, "birefringence_at_589_nm": 0.055, "abbe_number": 86, "onset_of_direct_absorption_at_1_per_μm_eV": 8.17, "onset_above_band_gap_eV": 0.65, "onset_of_direct_absorption_at_10_per_μm_eV": 8.81, "direct_absorption_at_589_nm_per_μm": 0, "efficiency_of_an_ideal_solar_cell_0.5_μm_thick_by_direct_absorption_percent": 0.0}, "structure": {"cell": {"a": 8.568, "b": 10.724, "c": 8.631, "beta": 111.31}, "sites": [["Ca", "4e", 0.0251, 0.0085, 0.2814], ["Ca", "4e", 0.4157, 0.1615, 0.6406], ["B", "4e", 0.0092, 0.2495, 0.9881], ["B", "4e", 0.196, 0.237, 0.3073], ["B", "4e", 0.24, 0.6157, 0.6212], ["B", "4e", 0.2852, 0.6554, 0.1006], ["B", "4e", 0.287, 0.0635, 0.9599], ["B", "4e", 0.4163, 0.08, 0.267], ["O", "4e", 0.0709, 0.1988, 0.1543], ["O", "4e", 0.0803, 0.6527, 0.6261], ["O", "4e", 0.1142, 0.6351, 0.0287], ["O", "4e", 0.1437, 0.195, 0.4448], ["O", "4e", 0.2199, 0.5506, 0.463], ["O", "4e", 0.2239, 0.1241, 0.8075], ["O", "4e", 0.326, 0.5352, 0.7647], ["O", "4e", 0.3458, 0.7264, 0.6376], ["O", "4e", 0.362, 0.1803, 0.3462], ["O", "4e", 0.3983, 0.5582, 0.1378], ["O", "4e", 0.3997, 0.1189, 0.0959]], "relaxed_in": "r²SCAN", "starting_structure": "a calculated one from the Materials Project"}, "ground_state": {"method": "r²SCAN", "program": "dft", "energy_above_hull_meV_per_atom": 0, "magnetic_order": "none"}, "notes_on_the_results": {"notes": ["Every transition is moved up by 1.21 eV, which makes the least direct gap 7.56 eV, as in HSE06. The band gap in HSE06 is 7.52 eV, and without phonons nothing is absorbed between the two.", "The transition across r²SCAN's least direct gap, at Γ, is forbidden or nearly so: its Kane energy 2|p|²/m is under 0.01 eV. The first transition at that point whose mean Kane energy is 1 eV or more lies 1.14 eV higher.", "Direct absorption that is under 1 per μm, but can still matter in a thick piece, begins at the least direct gap of 7.56 eV.", "Some polarisation reaches 1 per μm at 8.11 eV, and at 8.30 eV all of them do, a spread of 0.20 eV. The first polarisation lies at 40° from a and the last at 3° from c, 74° apart.", "Up to 15 eV, the mean ε₂, smoothed, has a peak of 3.1 at 10.7 eV."]}, "run_times": {"this_property": ["HSE06 single point with band energies (76 atoms, 8 k-points, bands at 4 k-points): 64 s on 32 vCPUs (AMD EPYC).", "r²SCAN single point with independent-particle optics, 2 runs (76 atoms, 24 k-points): 43 s (1 k-point for the optics, 171 empty bands) and 26 min (232 empty bands) on 16 vCPUs (AMD EPYC).", "Together these used 7.6 vCPU-hours."]}}